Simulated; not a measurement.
{"formula": "PtO2N2", "space_group": "R-3m", "property": "point defect", "of": {"defect": "interstitial H"}, "method": {"name": "DD-RSH-CAM supercell at one k-point, with the atoms held where r²SCAN+rVV10 left them after a search in PBEsol, and corrected for its size", "program": "VASP 6.6.1, with our DFT code for the band gap and the permittivities, and pydefect 0.10.1 for the correction"}, "notes": ["Charges from +1 to −1 were calculated, in a supercell of 65 atoms whose images lie 10.2 Å apart. There, at one mean-value k-point, away from Γ, VASP relaxed twelve defect structures with PBEsol, and then, with r²SCAN+rVV10, the best at each charge that the defect held. A relaxation stops, often at its first step in the second functional, once it is predicted to gain under 4 meV more in the first or 8 meV in the second, and that gain is counted. One that runs out of steps may have up to 50 meV left. The size correction (after Kumagai and Oba) uses a static permittivity of 2.6 to 7.6 by axis.", "Only its likeliest places were calculated, so a lower one may have been missed. Only the nearest neighbours are listed, so longer bonds may be left out.", "The remaining notes are on the crystal's structure and ground state.", "In our tests on compounds of Rh, Ir, Pd, Pt or Au with oxygen or a halogen, the gap in r²SCAN+rVV10 was typically 30 to 50% narrower than HSE06's, which may itself be too wide."], "caution": "Some of these results are doubtful; see the notes after them.", "values": {"host_band_gap_eV": 4.76, "stable_charges": [1, 0, -1], "transition_levels": [{"charges": "+1/0", "above_valence_band_eV": 2.95, "below_conduction_band_eV": 1.8}, {"charges": "0/-1", "above_valence_band_eV": 3.57, "below_conduction_band_eV": 1.19}]}, "structure": {"cell": {"a": 3.134, "c": 23.612}, "sites": [["Pt", "3a", 0, 0, 0], ["O", "6c", 0, 0, 0.2942], ["N", "6c", 0, 0, 0.4768]], "relaxed_in": "r²SCAN+rVV10", "starting_structure": "a calculated one from the Alexandria database"}, "ground_state": {"method": "r²SCAN+rVV10", "program": "our DFT code", "energy_above_hull_meV_per_atom": 73, "magnetic_order": "none"}, "notes_on_the_results": {"notes": ["VASP then ran DD-RSH-CAM on three of the defect's structures and on the perfect cell, with the atoms held. Those are the states that were stable in r²SCAN or might become so, and the hybrid hasn't tested any other charge. The valence-band top is the perfect cell's highest level, moved by r²SCAN's step from its k-point to the true top, and the gap of 4.8 eV is DD-RSH-CAM's by our DFT code. These values leave out spin–orbit coupling, which widens the ground state's gap by 0.02 eV. DD-RSH-CAM's share of exact exchange falls from 100% at short range to 21% at long range, which is the inverse of the crystal's electronic permittivity, and is half way between at 0.4 Å. Where a band edge is made of d levels whose shell isn't full, DD-RSH-CAM's gap can be far too wide: by 1 to 3 eV in the monoxides from MnO to NiO (Liu et al., 2020, J. Phys.: Condens. Matter 32, 015502). In our tests it is 0.7 eV too wide in TiO₂, whose shell is empty, and in LiCoO₂, whose cobalt has no moment, it is 6.5 eV where HSE06 gives 4.2.", "As the Fermi level rises through the gap, the defect's charge goes from +1 to 0, then −1. (+1/0) lies 2.95 eV above the valence-band top and 1.80 eV below the conduction-band bottom. (0/−1) lies 3.57 eV above the valence-band top and 1.19 eV below the conduction-band bottom.", "Counting from the valence-band top, the study from r²SCAN+rVV10's energies, in HSE06's gap of 3.3 eV, has (+1/0) at 2.17 eV; (0/−1) at 2.43 eV. That puts (+1/0) 1.18 eV and (0/−1) 0.92 eV below HSE06's conduction-band bottom.", "At a charge of +1, it has 1 O at 0.98 Å. At a charge of 0, with one unpaired electron and 84% of the atoms' spin on one Pt and one O, it has 1 O at 0.98 Å. At a charge of −1, it has 1 O at 1.03 Å.", "At a charge of −1, DD-RSH-CAM leaves a force of 1.0 eV/Å, net of any in the perfect cell, on an atom, so that state might gain up to some tenths of an eV by relaxing."], "on_the_method": {"known_error": "This sort of defect wasn't checked systematically, but donors' levels deeper than 0.1 eV were 0.4 eV from measured ones on average, and anion vacancies' 0.2 eV."}}, "run_times": {"this_property": ["Our DFT code, r²SCAN DFPT permittivity and Born charges with their ground state (5 atoms, 338 k-points, further k-points of its own for the field's response): 12 s on 4 vCPUs (AMD EPYC).", "Our DFT code, RPA@r²SCAN dielectric matrix at one q-point with its ground state (5 atoms, 16 k-points, 601 empty bands, 150 eV screening cutoff): 5 s on 4 vCPUs (Intel Xeon).", "Our DFT code, DD-RSH-CAM single point (5 atoms, 169 k-points): 22 s on 16 vCPUs (Intel Xeon).", "Our DFT code, DD-RSH-CAM's screened stand-in single point with band energies, 2 runs (5 atoms, 169 k-points): 26 s (bands at 1 k-point) and 46 s (bands at 4 k-points) on 16 vCPUs (Intel Xeon).", "Our DFT code, r²SCAN single point, 2 runs (5 atoms): 5 s (169 k-points) and 7 s (722 k-points) on 4 vCPUs (AMD EPYC).", "Our DFT code, r²SCAN single point with band energies, 4 runs (5 atoms): from 5 s (169 k-points, bands at 15 k-points) to 6 s (169 k-points, bands at 42 k-points) on 4 vCPUs (AMD EPYC), summing to 22 s.", "Our DFT code, HSE06 single point with band energies (5 atoms, 169 k-points, bands at 4 k-points): 29 s on 16 vCPUs (AMD EPYC).", "Our DFT code, r²SCAN DFPT Γ-point phonons, permittivity and Born charges with their ground state (5 atoms, 338 k-points, further k-points of its own for the field's response): 12 s on 16 vCPUs (AMD EPYC).", "pydefect, finite-size charge corrections, 20 runs: 2 to 4 s each on 4 vCPUs (AMD EPYC), summing to 56 s.", "Its runs, timed or not, include those on the perfect crystal, and the semilocal search for the defect's structures."]}}